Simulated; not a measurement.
{"formula": "Ti3SnO8", "space_group": "P2", "property": "lattice thermal conductivity", "of": {"temperature_K": 300}, "method": {"name": "the phonons' Boltzmann equation with three-phonon, four-phonon and isotope scattering, and wave-like tunnelling between branches, on forces from r²SCAN", "program": "The DFT code, phono3py 4.13 and FourPhonon 1.3, with our own scripts for the force constants", "known_error": "In our test of r²SCAN near 300 K on 44 crystals that are bonded in three dimensions, it lay typically 13% above single crystals' measured values and 50% above polycrystals', and one in ten was off by a factor of 2."}, "notes": ["The crystal is taken as perfectly ordered, and any mixing of its elements on one kind of site, as in a solid solution, would usually lower the conductivity, and greatly if their masses differ widely.", "The conductivity is a mean over directions, for the perfect lattice as it is at 0 K, whether or not that survives to this temperature.", "The force constants were fitted to the forces in 142 randomly displaced supercells, with Born charges found by perturbation theory with r²SCAN.", "The strongest bonds set the cubic forces' share, which says little of a loosely held atom.", "The carriers' medians are weighted by the heat that each mode carries, and that of the free path needn't be the product of the other two. These medians follow whichever modes still carry the heat, so more scattering can raise them.", "Branches are counted from the lowest at each wavevector.", "The phonons' mesh has 729 wavevectors, and a listed mode's share of the heat is that of all its equivalent wavevectors together. The modes nearest Γ also stand for the longer waves that the mesh misses, so their shares, and those of the lowest frequencies, depend on the mesh.", "Tunnelling between branches is in the conductivity, and is left out of the shares of the heat and of the medians. Tunnelling isn't calculated again for any figure in grains, with one isotope or without four-phonon scattering.", "The grains' walls are taken to scatter every phonon.", "Wavevectors q are in the reciprocal axes of the conventional cell.", "The values leave out spin–orbit coupling.", "The remaining notes are on the crystal's structure and ground state.", "The gap in r²SCAN is typically 20 to 30% too narrow, by our tests."], "structure": {"cell": {"a": 4.599, "b": 5.589, "c": 4.97, "beta": 90.49}, "sites": [["Ti", "1a", 0, 0, 0], ["Ti", "1b", 0, 0.658, 0.5], ["Ti", "1c", 0.5, 0.5131, 0], ["Sn", "1d", 0.5, 0.1578, 0.5], ["O", "2e", 0.2188, 0.9296, 0.6772], ["O", "2e", 0.2324, 0.7054, 0.175], ["O", "2e", 0.2651, 0.2091, 0.155], ["O", "2e", 0.2694, 0.4453, 0.6739]], "relaxed_in": "r²SCAN", "starting_structure": "a calculated one from the Alexandria database"}, "values": {"conductivity_W_per_m_K": 7.8, "conductivity_by_axis_W_per_m_K": {"a": 8.1, "b": 5.6, "c": 9.5}, "isotopically_pure_conductivity_W_per_m_K": 7.8, "conductivity_in_100_nm_grains_W_per_m_K": 5.3, "lattice_thermal_diffusivity_mm2_per_s": 2.7, "isochoric_heat_capacity_MJ_per_m3_K": 2.87, "heat_carriers": {"median_free_path_nm": 40, "median_speed_km_per_s": 3.8, "median_lifetime_ps": 8.7, "percent_of_heat_capacity_that_carries_half_the_heat": 0.66}, "frequency_below_which_heat_is_carried_cm-1": {"50%": 80, "90%": 229}, "percent_of_heat_by_frequency_cm-1": {"0 to 50": 23, "50 to 100": 39, "100 to 150": 18, "150 to 200": 7, "200 to 250": 5, "250 to 300": 3, "300 to 350": 2, "over 350": 4}, "percent_of_heat_by_branch": {"1": 28, "2": 26, "3": 25, "4": 3, "5": 3, "6": 2, "7 to 36": 12}, "modes_that_carry_the_most_heat": [{"branch": 3, "at": "q = (1/9, 0, 0)", "equivalent_wavevectors": 2, "frequency_cm-1": 64, "speed_km_per_s": 7.6, "lifetime_ps": 26, "percent_of_heat": 3.8}, {"branch": 3, "at": "q = (0, 0, 1/9)", "equivalent_wavevectors": 2, "frequency_cm-1": 63, "speed_km_per_s": 8.2, "lifetime_ps": 21, "percent_of_heat": 3.2}, {"branch": 1, "at": "q = (1/9, 1/9, 0)", "equivalent_wavevectors": 4, "frequency_cm-1": 37, "speed_km_per_s": 3.6, "lifetime_ps": 61, "percent_of_heat": 3.1}, {"branch": 3, "at": "q = (0, 1/9, 0)", "equivalent_wavevectors": 2, "frequency_cm-1": 52, "speed_km_per_s": 7.7, "lifetime_ps": 27, "percent_of_heat": 3.1}, {"branch": 3, "at": "q = (0, 1/9, 1/9)", "equivalent_wavevectors": 4, "frequency_cm-1": 79, "speed_km_per_s": 7.5, "lifetime_ps": 10, "percent_of_heat": 2.1}, {"branch": 1, "at": "q = (0, 0, 1/9)", "equivalent_wavevectors": 2, "frequency_cm-1": 31, "speed_km_per_s": 4.2, "lifetime_ps": 53, "percent_of_heat": 2.1}, {"branch": 2, "at": "q = (0, 0, 1/9)", "equivalent_wavevectors": 2, "frequency_cm-1": 36, "speed_km_per_s": 4.8, "lifetime_ps": 39, "percent_of_heat": 2.1}, {"branch": 2, "at": "q = (1/9, 0, 0)", "equivalent_wavevectors": 2, "frequency_cm-1": 37, "speed_km_per_s": 4.5, "lifetime_ps": 32, "percent_of_heat": 1.7}], "heat_capacity_weighted_anharmonic_linewidth_percent_of_frequency": 2.2, "cubic_forces_at_classical_thermal_displacements_percent_of_harmonic": 14, "four_phonon_percent_of_heat_carrying_phonons_scattering": 5, "tunnelling_percent_of_conductivity": 8}, "ground_state": {"method": "r²SCAN", "program": "dft", "energy_above_hull_meV_per_atom": 23, "magnetic_order": "none"}, "notes_on_the_results": {"notes": ["The conductivity would be 4% higher without four-phonon scattering, and unchanged in the relaxation-time approximation.", "Our own correction for the longest sound waves, which phono3py's mesh samples poorly, gives 15% of the conductivity.", "A separate calculation of its harmonic spectrum, by frozen waves, found no imaginary mode at its own wavevectors."]}, "run_times": {"this_property": ["Drawing of randomly displaced supercells: 2 s on 4 vCPUs (AMD EPYC).", "r²SCAN single point, 44 runs: from 7 s (60 atoms, 2×2×2 k-mesh) to 13 s (60 atoms, 12 k-points) on 16 vCPUs (AMD EPYC), summing to 7.4 min.", "r²SCAN single point, 102 runs: from 6 s (36 atoms, 2×2×2 k-mesh) to 35 s (60 atoms, 6 k-points) on 4 vCPUs, summing to 28 min.", "r²SCAN DFPT permittivity and Born charges with their ground state (12 atoms, 72 k-points, further k-points of its own for the field's response): 10 s on 16 vCPUs (AMD EPYC).", "phono3py and FourPhonon, phonon Boltzmann transport with three-phonon scattering and randomly sampled four-phonon processes, after a fit of force constants to given forces (12 atoms, 729 three-phonon q-points): 8.5 min on 16 vCPUs (AMD EPYC).", "Together these used 6.2 vCPU-hours."]}}